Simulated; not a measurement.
{"formula": "SmRuAsO", "space_group": "P4/nmm", "property": "optical response and colour of a metal", "method": {"name": "r²SCAN", "program": "our DFT code", "known_error": "In our tests on 21 metals, its reflectance near 633 nm missed the measured one by 4 percentage points in the median, but by 19 to 28 in copper, TiN and AuAl₂, and in an earlier test by 38 in VN."}, "notes": ["The spectrum is that of independent particles, without local fields or spin–orbit coupling. The free electrons' damping isn't calculated, but taken as 0.1 eV. The transitions between bands are smeared by 0.1 eV, and their lifetimes, which would smooth peaks and dips, are left out.", "A reflectance is a flat surface's at normal incidence, and the colour is that of its mirror reflection in daylight. They and ε are means over polarisations. The film is free-standing and has that mean ε, and the sunlight is AM1.5G. The sphere is far smaller than the wavelength, and a value for a range is a mean over photon energy.", "The 4f electrons of Sm are held in the core, so every transition from or to them is missing.", "The lowest plasmon is taken as the first energy at which ε₁ rises through zero with an ε₂ under 2, or under 5 if that zero is sharp. The strongest peak of energy loss can lie far higher. Over 8 eV ε₁ often grazes zero, so the plasmon can be many eV wide, and another zero could have counted. Its energy hasn't been tested against measurement.", "The remaining notes are on the crystal's structure and ground state.", "Sm is calculated as trivalent, with its 4f electrons held in the core, so their moment and levels are left out. Its PAW file is pslibrary's, regenerated with an added f projector that was set by agreement with VASP."], "values": {"unscreened_plasma_energy_of_free_electrons_eV": 2.74, "least_unscreened_plasma_energy_over_polarisations_eV": 0.36, "polarisation_of_plasmon_and_onset": "across c", "lowest_plasmon_eV": 16.46, "interband_onset_eV": null, "reflectance_percent": {"450 nm": 38, "550 nm": 46, "633 nm": 44, "650 nm": 44}, "permittivity_at_633_nm": {"ε1": 16, "ε2": 14}, "interband_ε2": {"0.5 eV": 2.4, "0.75 eV": 4.6, "1 eV": 4.6, "1.25 eV": 4.7, "1.5 eV": 4.1, "2 eV": 15, "3 eV": 10, "5 eV": 5.4}, "colour_CIELAB": {"L*": 73, "a*": -3, "b*": 7, "C*": 7}, "sunlight_absorbed_by_an_opaque_piece_percent": 61, "daylight_through_a_10_nm_film_percent": 26, "width_of_hyperbolic_range_eV": 0.32, "absorption_of_a_small_sphere_in_water_um2_per_um3": {"400 to 700 nm": 13, "700 to 1350 nm": 3.4}, "mean_interband_ε2_from_800_to_2500_nm": 4.3}, "structure": {"origin_choice": 2, "cell": {"a": 4.062, "c": 8.245}, "sites": [["Sm", "2c", 0.25, 0.25, 0.3654], ["Ru", "2a", 0.75, 0.25, 0], ["As", "2c", 0.25, 0.25, 0.8412], ["O", "2b", 0.75, 0.25, 0.5]], "relaxed_in": "r²SCAN", "starting_structure": "a calculated one from the Materials Project"}, "ground_state": {"method": "r²SCAN", "program": "our DFT code", "energy_above_hull_meV_per_atom": 0, "magnetic_order_without_4f_moments": "none"}, "notes_on_the_results": {"notes": ["The free electrons' plasma energy is 2.74 eV (3.4 across c and 0.4 along c). The plasmon is given for light polarised across c, where the crystal conducts best. That polarisation's ε₁ first rises through zero at 0.83 eV, but with an ε₂ of 8.9 that is too damped to count as a plasmon. The lowest zero that is sharp, or has little loss, is the plasmon at 16.46 eV.", "Up to 8 eV, the mean ε₂ of the transitions between bands has local peaks of 18 at 2.2 eV and 8.9 at 5.7 eV. For light polarised across c, the ε₂ of the transitions between bands is already over 1 at 0.3 eV, the lowest energy that is looked at, so no onset is given. A clear window, in which it stays under 1 just above the plasmon, is looked for only where the plasmon lies under 5 eV.", "At 633 nm, depending on the polarisation, it reflects 47% across c and 40% along c, a contrast of 7 points.", "Between 0.5 and 5 eV, a small sphere of it in water absorbs with its most prominent peak at 3.81 eV, where its cross-section for each volume is 44 μm² per μm³ and ε is −0.99 + 5.4i for the polarisation that absorbs most. The sphere's plasmon needs ε₁ near −3.5 and a small ε₂.", "From 0.3 eV, the lowest energy that is looked at, to 0.62 eV the crystal is hyperbolic: ε₁ is negative for one polarisation and positive for another, and in both larger in size than ε₂. The loss matters least at 0.44 eV, where ε is −42 + 17i across c and 9.4 + 0.35i along c. Its upper end is set by the negative ε₁, and just beyond it ε is −9.8 + 10i across c."]}, "run_times": {"this_property": ["Our DFT code, r²SCAN single point with independent-particle optics (8 atoms, 432 k-points, 61 empty bands): 6.3 min on 4 vCPUs (AMD EPYC)."]}}